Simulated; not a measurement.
{"formula": "Zr3PtP", "space_group": "Cmcm", "property": "Bader charges", "method": {"name": "r²SCAN, with Bader's analysis of the density", "program": "our DFT code", "known_error": "In our tests on over 100 crystals, our DFT code's and VASP's mean charges of an element differed by 0.01 e in the median, and by about 0.3 e at most, in perchlorates, where our DFT code's match a calculation with all the electrons."}, "notes": ["Sites are numbered by element in the order of the structure's list, and are given only where an element's atoms differ by 0.05 e or more.", "A Bader charge is not an oxidation state: in a salt it's usually smaller, and in an alloy it also counts how the atoms share the space.", "Our own script averages the atoms' charges, and gives any maximum of the density on a bond between two like atoms of a non-metal or metalloid to those atoms.", "Electrons between the atoms, as in an electride, count as an atom's unless the density has a maximum there.", "The values leave out spin–orbit coupling."], "values": {"mean_charges_e": {"Zr": 1.48, "Pt": -2.42, "P": -2.01}, "charges_of_unlike_sites_e": {"Zr1": 1.52, "Zr2": 1.45}, "mean_basin_volumes_Å3": {"Zr": 16.0, "Pt": 29.9, "P": 23.3}}, "structure": {"cell": {"a": 3.605, "b": 11.742, "c": 9.564}, "sites": [["Zr", "4c", 0, 0.0719, 0.25], ["Zr", "8f", 0, 0.3547, 0.0702], ["Pt", "4c", 0, 0.7482, 0.25], ["P", "4a", 0, 0, 0]], "relaxed_in": "r²SCAN", "starting_structure": "a calculated one from the Open Quantum Materials Database"}, "ground_state": {"method": "r²SCAN", "program": "our DFT code", "energy_above_hull_meV_per_atom": 83, "magnetic_order": "none"}, "run_times": {"this_property": ["Our DFT code, r²SCAN single point with Bader charges (10 atoms, 450 k-points): 55 s on 4 vCPUs (Intel Xeon)."]}}